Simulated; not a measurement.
{"title": "First ligand exchange, on α-cristobalite SiO₂(101) with 4.9 single silanols per nm²: InMe₃ binds at O–H and loses Me as CH₄", "sort": "first ligand exchange", "process": "Steps of this sort occur in a precursor's half-cycle of atomic layer deposition. These molecules and this surface are one of many combinations that were calculated for comparison, and need not be a working process.", "equation": "O–H* + InMe₃ → O–InMe₂* + CH₄", "notation": "A star marks what is bound to the surface. Me is methyl.", "surface": "α-cristobalite SiO₂(101) with 4.9 single silanols per nm²", "molecules": ["InMe₃, trimethylindium (TMIn)", "CH₄, methane"], "series": [{"series": "on several surfaces: InMe₃ binds at X–H and loses Me as CH₄", "what_changes": "the surface", "here": "α-cristobalite SiO₂(101) with 4.9 single silanols per nm²"}, {"series": "on α-cristobalite SiO₂(101) with 4.9 single silanols per nm²: MMe₃ binds at O–H and loses Me as CH₄", "what_changes": "the central atom M", "here": "In"}, {"series": "on α-cristobalite SiO₂(101) with 4.9 single silanols per nm²: InL₃ binds at O–H and loses L as HL", "what_changes": "the ligand L", "here": "Me"}, {"series": "on α-cristobalite SiO₂(101) with 4.9 single silanols per nm²: a precursor of In binds at O–H and loses Me as CH₄", "what_changes": "the rest of the precursor", "here": "InMe₃"}, {"series": "on α-cristobalite SiO₂(101) with 4.9 single silanols per nm²: InMe₃ loses one Me after another, the first as it arrives from the gas", "what_changes": "the number of ligands already lost", "here": 0}], "method": {"slab": "The slab was cut from the bulk crystal, with two sheets of tetrahedra. Its lowest layers are held at the bulk's places, and their cut bonds are capped with H. Its top was annealed with the learned potential PET-MAD-S 1.6, and r²SCAN+rVV10 then chose among several forms. The cell has r²SCAN+rVV10's own lattice constants. For this record DFT relaxed all but the 40 held atoms of the slab's 112 (Si₃₂H₁₆O₆₄), in a periodic cell of 12.86 by 12.86 Å at 99° (1.63 nm²) that is 25 Å high.", "dft": "Plane-wave PAW DFT in our DFT code, with a cutoff of 540 eV (around which the plane waves fade out), the Γ point alone, Gaussian smearing of 0.01 eV and a dipole correction. Each gas is one molecule in a box, at the same cutoff. Structures were converged on r²SCAN+rVV10's own forces, to 0.03 eV/Å unless a doubt says otherwise, by our optimiser, in which a learned potential only chooses the next point. Each energy is then a single point with a search for lower electronic states, magnetic ones included. The values in HSE06-D3(BJ), rev-vdW-DF2, RPBE and ωB97M-V are such single points on r²SCAN+rVV10's structures, and not those methods' own minima or saddles. RPBE has no dispersion term, so can put a state that dispersion binds, as it does a large adsorbed molecule, far too high.", "search": "Paths were searched with the potential PET-MAD (PET-MAD-S 1.6, learned from r²SCAN without spin), with D3(BJ) added. From 16 choices of reacting atoms it relaxed 222 poses with the bonds half made, tried to climb from 32 of them to saddles, and drove the bonds from 20 other starts, and found 52 paths, repeats included. The choices were of these sorts: at an OH bonded to one Si, with that group's own hydrogen; at an OH bonded to one Si, with the proton of a neighbour, an OH bonded to one Si; at an OH bonded to one Si, with that group's own hydrogen, from a start that also touches an OH bonded to one Si. A second learned potential made 192 further searches for saddles and relaxed 200 poses of the adsorbed gas. The path that is given began as the second potential's proposal. 10 of the lowest paths were then tried in DFT. The record gives one that runs downhill from the gas if there is one, and otherwise the lowest, preferring those without side reactions. Each saddle has a negative curvature in DFT, and was followed down on both sides. A lower path, or another reaction altogether, may exist. Any barrier between the gas and the path's start wasn't searched for in DFT.", "clusters": "A value “on a cluster” is the slab's in ωB97M-V, plus the named method's less ωB97M-V's on C3H21InO3Si3, which is cut from each structure around the reacting atoms, with H on its 9 cut bonds. A gas is its own cluster. Those runs are our DFT code's, all-electron and scalar-relativistic, with the functionals in x2c-TZVPPall with added diffuse functions, and with no counterpoise correction. CCSD(T) is on restricted Hartree–Fock orbitals, with a frozen core and frozen natural orbitals, in x2c-TZVPPall, and MP2 adds the step to x2c-QZVPPall with diffuse functions, without extrapolating. Whatever the cluster leaves out, such as most of a molecule's binding by dispersion, stays the hybrid's. As a test of the cut, the change from r²SCAN+rVV10 to ωB97M-V in the barrier differs by 0.00 eV between cluster and slab, or 0% of that value.", "zero_point_terms": "They are harmonic, from the vibrations of 19 atoms at and around the reacting bonds, with all the others held. Each is for r²SCAN+rVV10's own states, and needn't suit a method whose value is between others.", "warnings": "The optimiser's points go through the program's interface for dynamics, which can warn of a trajectory's energy whenever the search jumps to an unrelated structure. A real change of electronic state at a given structure shows against its single point, and is then listed as a doubt."}, "known_errors": ["This sort of step missed our check against measurements. Against 4 measured apparent activation energies, of silanes with silica's OH and of water with Al–CH₃, with zero-point terms added, r²SCAN+rVV10 was off by 0.27 eV on average (31% of their mean size), and too low in 2. On the same structures the error was 0.26 eV (30%) in HSE06-D3(BJ), 0.28 eV (33%) in rev-vdW-DF2, 0.48 eV (56%) in RPBE. Of 5 differences over 0.3 eV between those cases, r²SCAN+rVV10 had the right sign in 3, and was off by 0.45 eV (55%) on average. One reference was measured in supercritical CO₂, and one is our slope through two measured rates. No barrier of a metal precursor, or on a nitride, was checked. As a rough test of energies, one molecule's ligand exchanges in r²SCAN+rVV10 released this share of a whole cycle's measured heat, which includes the film's condensation: 72% for Al₂O₃.", "In 97 random steps of this kind, searched with one potential, a second search with twice the tries found a path more than 0.1 eV lower, or one with no barrier, in 16, where barriers averaged 0.9 eV. Three slower ones hadn't ended, and neither search can find a mechanism that wasn't among its routes.", "On our structures, mostly of non-metals, VASP's single points repeated 133 of r²SCAN+rVV10's barriers to 0.008 eV on average (1% of their mean size), and 159 reaction energies to 0.012 eV (1%). A finer k-mesh moved such values by under 0.01 eV on average (under 1%), and by 0.17 eV at most.", "Energies are electronic ones, extrapolated to no smearing, with no zero-point, thermal or entropy terms and no spin–orbit coupling. They hold for this slab and coverage, and the slab's size wasn't varied for this case."], "reacting_bonds": {"site_and_mechanism": "at an OH bonded to one Si, with that group's own hydrogen, from a start that also touches an OH bonded to one Si", "bonds_to_form": ["H102–C114", "In113–O98"], "bonds_to_break": ["O98–H102", "In113–C114"], "pairs_that_the_search_drew_together": ["In113–O105"]}, "outcome": "One saddle was found on the path.", "values": [{"quantity": "barrier", "definition": "The energy of the saddle less that of the adsorbed complex. The path itself starts 0.24 eV above the latter, and no barrier between those two was calculated.", "eV": {"r²SCAN+rVV10": 0.55, "CCSD(T) on a cluster": 0.75, "HSE06-D3(BJ)": 0.68, "rev-vdW-DF2": 0.55, "RPBE": 0.65, "ωB97M-V": 0.72}, "agreement": "The slab's 4 methods with dispersion span 0.17 eV, or 31% of r²SCAN+rVV10's value.", "zero_point_term_to_add_eV": {"r²SCAN+rVV10": -0.09}}, {"quantity": "saddle's energy from the gas", "definition": "The energy of the saddle less that of the reactants apart. It's negative where the saddle lies below the gas's level.", "eV": {"r²SCAN+rVV10": -0.32, "CCSD(T) on a cluster": -0.1, "HSE06-D3(BJ)": -0.22, "rev-vdW-DF2": -0.14, "RPBE": 0.69, "ωB97M-V": -0.13}, "agreement": "The slab's 4 methods with dispersion agree on the sign, and span 0.19 eV, or 59% of r²SCAN+rVV10's value. RPBE, without dispersion, has the opposite sign to r²SCAN+rVV10.", "zero_point_term_to_add_eV": {"r²SCAN+rVV10": -0.05}}, {"quantity": "reverse barrier", "definition": "The energy of the saddle less that of the path's end.", "eV": {"r²SCAN+rVV10": 1.78, "CCSD(T) on a cluster": 1.95, "HSE06-D3(BJ)": 1.76, "rev-vdW-DF2": 1.77, "RPBE": 1.74, "ωB97M-V": 1.89}, "agreement": "The slab's 4 methods with dispersion span 0.13 eV, or 7% of r²SCAN+rVV10's value.", "zero_point_term_to_add_eV": {"r²SCAN+rVV10": -0.13}}, {"quantity": "largest rise", "definition": "Each method's own largest rise from one state to a later one, between the reactants and the products, among the states that it calculated. In r²SCAN+rVV10 it's from the adsorbed complex to the saddle.", "eV": {"r²SCAN+rVV10": 0.55, "CCSD(T) on a cluster": 0.75, "HSE06-D3(BJ)": 0.68, "rev-vdW-DF2": 0.55, "RPBE": 0.69, "ωB97M-V": 0.72}, "agreement": "The slab's 4 methods with dispersion span 0.17 eV, or 31% of r²SCAN+rVV10's value.", "zero_point_term_to_add_eV": {"r²SCAN+rVV10": -0.09}}, {"quantity": "adsorption energy", "definition": "The energy of the adsorbed complex less that of the reactants apart. It's negative where the gas binds, before it reacts. Only places near the reacting sites were searched.", "eV": {"r²SCAN+rVV10": -0.87, "CCSD(T) on a cluster": -0.85, "HSE06-D3(BJ)": -0.9, "rev-vdW-DF2": -0.69, "RPBE": 0.04, "ωB97M-V": -0.85}, "agreement": "The slab's 4 methods with dispersion agree on the sign, and span 0.21 eV, or 24% of r²SCAN+rVV10's value. RPBE, without dispersion, has the opposite sign to r²SCAN+rVV10.", "zero_point_term_to_add_eV": {"r²SCAN+rVV10": 0.04}}, {"quantity": "reaction energy", "definition": "The energy of the products apart less that of the reactants apart. It's negative where the step releases energy. The surface after was relaxed from this path's end, and may not be in its lowest form.", "eV": {"r²SCAN+rVV10": -1.93, "CCSD(T) on a cluster": -1.88, "HSE06-D3(BJ)": -1.81, "rev-vdW-DF2": -1.77, "RPBE": -1.14, "ωB97M-V": -1.85}, "agreement": "The slab's 4 methods with dispersion agree on the sign, and span 0.16 eV, or 8% of r²SCAN+rVV10's value. RPBE, without dispersion, has the same sign as r²SCAN+rVV10.", "zero_point_term_to_add_eV": {"r²SCAN+rVV10": 0.04}}, {"quantity": "reaction energy before anything leaves", "definition": "The energy of the path's end less that of the reactants apart.", "eV": {"r²SCAN+rVV10": -2.1, "CCSD(T) on a cluster": -2.06, "HSE06-D3(BJ)": -1.98, "rev-vdW-DF2": -1.9, "RPBE": -1.05, "ωB97M-V": -2.02}, "agreement": "The slab's 4 methods with dispersion agree on the sign, and span 0.20 eV, or 10% of r²SCAN+rVV10's value. RPBE, without dispersion, has the same sign as r²SCAN+rVV10.", "zero_point_term_to_add_eV": {"r²SCAN+rVV10": 0.08}}, {"quantity": "desorption energy of what leaves", "definition": "The energy of the products apart less that of the path's end. It includes the surface's relaxation afterwards, and no barrier to it was searched for.", "eV": {"r²SCAN+rVV10": 0.17, "CCSD(T) on a cluster": 0.17, "HSE06-D3(BJ)": 0.17, "rev-vdW-DF2": 0.14, "RPBE": -0.09, "ωB97M-V": 0.17}, "agreement": "The slab's 4 methods with dispersion agree on the sign, and span 0.03 eV, or 18% of r²SCAN+rVV10's value. RPBE, without dispersion, has the opposite sign to r²SCAN+rVV10.", "zero_point_term_to_add_eV": {"r²SCAN+rVV10": -0.03}}], "rate_constants": {"about": "log₁₀ of rates in s⁻¹ over one saddle at one site, by harmonic transition-state theory. Each takes its method's energies, and r²SCAN+rVV10's quantum vibrations of the atoms that the zero-point terms cover, with those under 50 cm⁻¹ raised to that. The spread is that of the methods with dispersion. It isn't the whole error, since tunnelling, other paths, anharmonic motion and the other atoms' entropy are left out. None is given where a barrier is too low for the theory, or from a molecule that the method binds by under 3kT. They haven't been checked against measurements, and aren't rates of growth or etching.", "tables": [{"of": "From the gas over the saddle. It's for a free site and an ideal gas at 1 Torr, and holds while adsorbed molecules mostly desorb again. None is given where they would mostly fill the site.", "rates": [{"celsius": 100, "log10_per_second": {"r²SCAN+rVV10": 4.4, "CCSD(T) on a cluster": 1.4, "HSE06-D3(BJ)": 3.1, "rev-vdW-DF2": 1.9, "RPBE": -9.3, "ωB97M-V": 1.9}, "spread_in_decades": 3.0}, {"celsius": 200, "log10_per_second": {"r²SCAN+rVV10": 3.4, "CCSD(T) on a cluster": 1.1, "HSE06-D3(BJ)": 2.4, "rev-vdW-DF2": 1.4, "RPBE": -7.4, "ωB97M-V": 1.4}, "spread_in_decades": 2.3}, {"celsius": 300, "log10_per_second": {"r²SCAN+rVV10": 2.8, "CCSD(T) on a cluster": 0.9, "HSE06-D3(BJ)": 1.9, "rev-vdW-DF2": 1.2, "RPBE": -6.1, "ωB97M-V": 1.1}, "spread_in_decades": 1.9}, {"celsius": 400, "log10_per_second": {"r²SCAN+rVV10": 2.4, "CCSD(T) on a cluster": 0.7, "HSE06-D3(BJ)": 1.6, "rev-vdW-DF2": 1.0, "RPBE": -5.2, "ωB97M-V": 1.0}, "spread_in_decades": 1.7}]}, {"of": "From the adsorbed complex over the saddle. The molecule can desorb instead, so this doesn't rank gases by how readily they react.", "rates": [{"celsius": 100, "log10_per_second": {"r²SCAN+rVV10": 5.9, "CCSD(T) on a cluster": 3.2, "HSE06-D3(BJ)": 4.2, "rev-vdW-DF2": 5.8, "RPBE": null, "ωB97M-V": 3.6}, "spread_in_decades": 2.7}, {"celsius": 200, "log10_per_second": {"r²SCAN+rVV10": 7.2, "CCSD(T) on a cluster": 5.0, "HSE06-D3(BJ)": 5.8, "rev-vdW-DF2": 7.1, "RPBE": null, "ωB97M-V": 5.4}, "spread_in_decades": 2.2}, {"celsius": 300, "log10_per_second": {"r²SCAN+rVV10": 8.0, "CCSD(T) on a cluster": 6.2, "HSE06-D3(BJ)": 6.9, "rev-vdW-DF2": 8.0, "RPBE": null, "ωB97M-V": 6.5}, "spread_in_decades": 1.8}, {"celsius": 400, "log10_per_second": {"r²SCAN+rVV10": 8.6, "CCSD(T) on a cluster": 7.1, "HSE06-D3(BJ)": 7.6, "rev-vdW-DF2": 8.6, "RPBE": null, "ωB97M-V": 7.3}, "spread_in_decades": 1.5}]}, {"of": "Backwards from the path's end over the saddle. The molecule can desorb instead, so this doesn't rank gases by how readily they react.", "rates": [{"celsius": 100, "log10_per_second": {"r²SCAN+rVV10": -11.0, "CCSD(T) on a cluster": -13.2, "HSE06-D3(BJ)": -10.6, "rev-vdW-DF2": -10.7, "RPBE": null, "ωB97M-V": -12.4}, "spread_in_decades": 2.6}, {"celsius": 200, "log10_per_second": {"r²SCAN+rVV10": -6.3, "CCSD(T) on a cluster": -8.1, "HSE06-D3(BJ)": -6.0, "rev-vdW-DF2": null, "RPBE": null, "ωB97M-V": -7.4}}]}]}, "notes": ["A separate search over sites and conformers found no product of this equation alone that lies more than 0.05 eV below this path's."], "states": {"about": "All of these are r²SCAN+rVV10's, unless a key names another method. An atom's number is its place in the cell, and a bonded neighbour is any atom within about 1.3 times the sum of the covalent radii, which at a saddle can be a mere contact. Energies count from the surface before the step, with any arriving gas far away. An imaginary wavenumber is from DFT's curvature along a direction that the optimiser's model gave, so its size is a lower limit. Stiff vibrations are the harmonic ones above 1300 cm⁻¹, of the atoms around the reacting bonds alone. A slab's gap and edges are those of the whole thin slab at its k-points, surface states and underside included, so they aren't the material's own. Where a molecule has no bound empty level, its LUMO is a state of its box. The dipole is the whole cell's, and is positive where its positive end is on top.", "in_order": [{"state": "the surface before the step", "is": "a minimum", "lengths_Å": {"O98–H102": 0.97}, "stiff_vibrations_per_cm": [3731, 3804], "bonded_neighbours_Å": {"O98": "H102 0.97, Si74 1.63", "H102": "O98 0.97", "O105": "H109 0.96, Si81 1.63"}, "bader_charges_e": {"O98": -1.46, "H102": 0.62, "O105": -1.45}, "gap_eV": {"r²SCAN+rVV10": 6.72, "HSE06-D3(BJ)": 7.77}, "band_edges_from_the_vacuum_eV": {"r²SCAN+rVV10": {"highest_filled": -8.31, "lowest_empty": -1.59}, "HSE06-D3(BJ)": {"highest_filled": -9.17, "lowest_empty": -1.4}}, "dipole_e_Å": -0.08}, {"state": "the arriving gas", "is": "a molecule of InC₃H₉", "lengths_Å": {"In113–C114": 2.17}, "bonded_neighbours_Å": {"In113": "C114 2.17, C118 2.17, C122 2.17", "C114": "H117 1.09, H116 1.09, H115 1.09, In113 2.17"}, "bader_charges_e": {"In113": 1.23, "C114": -0.38}, "homo_lumo_gap_eV": {"r²SCAN+rVV10": 4.75, "HSE06-D3(BJ)": 5.39}}, {"state": "the adsorbed complex", "is": "a minimum off the path, the lowest that was found with the gas whole, which may lie at another site", "energy_eV": -0.87, "lengths_Å": {"In113–C114": 2.18, "In113–O97": 2.46, "In113–Si73": 3.72}, "bonded_neighbours_Å": {"Si73": "O68 1.61, O71 1.61, O49 1.61, O97 1.65", "O97": "H101 0.97, Si73 1.65, In113 2.46", "In113": "C118 2.17, C114 2.18, C122 2.19, O97 2.46", "C114": "H117 1.09, H115 1.09, H116 1.09, In113 2.18"}, "bader_charges_e": {"Si73": 3.36, "O97": -1.46, "In113": 1.3, "C114": -0.38, "sum over the atoms from the gas": 0.01}, "gap_eV": {"r²SCAN+rVV10": 4.37, "HSE06-D3(BJ)": 5.07}, "dipole_e_Å": -0.02, "other_bonds_since_the_reactants": "O97–In113 formed"}, {"state": "the path's start", "is": "a minimum", "energy_eV": -0.63, "lengths_Å": {"H102–C114": 2.35, "In113–O98": 2.56, "O98–H102": 0.97, "In113–C114": 2.2, "In113–O105": 3.28}}, {"state": "the saddle", "is": "a saddle", "energy_eV": -0.32, "lengths_Å": {"H102–C114": 1.54, "In113–O98": 2.36, "O98–H102": 1.12, "In113–C114": 2.4, "In113–O105": 2.75}, "angles_deg": {"O98–H102–C114": 165, "In113–C114–H102": 61, "H102–O98–In113": 65, "C114–In113–O98": 67}, "imaginary_wavenumber_per_cm": 743, "bonded_neighbours_Å": {"O98": "H102 1.12, Si74 1.61, In113 2.36", "H102": "O98 1.12, In113 2.15", "O105": "H109 0.97, Si81 1.64", "In113": "C122 2.14, C118 2.16, C114 2.40, H102 2.15, O98 2.36", "C114": "H117 1.09, H115 1.10, H116 1.10, In113 2.40"}, "bader_charges_e": {"O98": -1.52, "H102": 0.54, "O105": -1.46, "In113": 1.4, "C114": -0.47}, "gap_eV": {"r²SCAN+rVV10": 4.67, "HSE06-D3(BJ)": 5.4}, "dipole_e_Å": 0.13}, {"state": "the path's end", "is": "a minimum", "energy_eV": -2.1, "lengths_Å": {"H102–C114": 1.09, "In113–O98": 2.12, "O98–H102": 2.48, "In113–C114": 3.81, "In113–O105": 2.42}, "bonded_neighbours_Å": {"O98": "Si74 1.59, In113 2.12", "H102": "C114 1.09", "O105": "H109 0.97, Si81 1.66, In113 2.42", "In113": "O98 2.12, O105 2.42, C118 2.14, C122 2.14", "C114": "H116 1.09, H117 1.09, H102 1.09, H115 1.09"}, "bader_charges_e": {"O98": -1.56, "H102": 0.02, "O105": -1.45, "In113": 1.44, "C114": -0.01}, "gap_eV": {"r²SCAN+rVV10": 5.19, "HSE06-D3(BJ)": 5.91}, "dipole_e_Å": 0.18}, {"state": "the surface after the step", "is": "a minimum", "lengths_Å": {"In113–O98": 2.12, "In113–O105": 2.41}, "bonded_neighbours_Å": {"O98": "Si74 1.59, In113 2.12", "O105": "H109 0.97, Si81 1.66, In113 2.41", "In113": "O98 2.12, O105 2.41, C118 2.14, C122 2.14"}, "bader_charges_e": {"O98": -1.56, "O105": -1.45, "In113": 1.44}, "gap_eV": {"r²SCAN+rVV10": 5.18, "HSE06-D3(BJ)": 5.9}, "band_edges_from_the_vacuum_eV": {"r²SCAN+rVV10": {"highest_filled": -6.58, "lowest_empty": -1.4}, "HSE06-D3(BJ)": {"highest_filled": -7.13, "lowest_empty": -1.23}}, "dipole_e_Å": 0.17}, {"state": "the leaving gas", "is": "a molecule of CH₄", "lengths_Å": {"H102–C114": 1.09}, "bonded_neighbours_Å": {"H102": "C114 1.09", "C114": "H115 1.09, H117 1.09, H116 1.09, H102 1.09"}, "bader_charges_e": {"H102": -0.01, "C114": 0.02}, "homo_lumo_gap_eV": {"r²SCAN+rVV10": 9.74, "HSE06-D3(BJ)": 10.18}}]}, "structures": {"about": "Positions in Å of the reacting groups and the atoms that hold them, with the vacuum along +z. The slab is periodic in its plane, so two bonded atoms may be printed a cell apart. The minima and saddles are r²SCAN+rVV10's.", "the path's start": "Si74 1.16 10.59 12.35; Si81 5.08 12.22 12.77; O98 1.22 11.27 13.85; H102 0.38 11.39 14.30; O105 4.89 11.50 14.21; H109 4.87 10.54 14.24; In113 2.25 11.82 16.12; C114 0.10 12.00 16.55; H115 -0.03 12.20 17.61; H116 -0.45 11.09 16.33; H117 -0.36 12.84 16.02; C118 3.33 13.72 15.92; H119 2.84 14.57 16.41; H120 3.56 13.99 14.89; H121 4.29 13.58 16.41; C122 3.24 9.93 16.47; H123 2.77 9.39 17.29; H124 3.17 9.32 15.57; H125 4.30 10.08 16.71", "the saddle": "Si74 1.19 10.65 12.37; Si81 5.03 12.23 12.73; O98 1.41 11.37 13.79; H102 0.76 11.52 14.70; O105 4.78 11.46 14.15; H109 4.95 10.51 14.16; In113 2.59 11.65 15.81; C114 0.22 11.86 16.10; H115 0.27 11.40 17.09; H116 -0.69 11.42 15.65; H117 0.01 12.93 16.23; C118 3.35 13.67 15.97; H119 2.68 14.33 16.52; H120 3.55 14.09 14.98; H121 4.30 13.63 16.50; C122 3.14 9.65 16.35; H123 2.48 9.28 17.13; H124 3.03 9.02 15.47; H125 4.17 9.59 16.69", "the path's end": "Si74 1.17 10.74 12.42; Si81 4.99 12.23 12.69; O98 1.37 11.57 13.76; H102 -0.57 12.02 15.24; O105 4.72 11.39 14.10; H109 5.01 10.46 14.07; In113 2.68 11.36 15.41; C114 -0.91 12.32 16.23; H115 -0.38 11.74 16.99; H116 -1.98 12.13 16.33; H117 -0.71 13.37 16.39; C118 2.99 13.33 16.17; H119 2.06 13.75 16.56; H120 3.35 13.98 15.37; H121 3.73 13.31 16.97; C122 2.70 9.28 15.90; H123 1.90 9.07 16.60; H124 2.54 8.70 15.00; H125 3.65 8.99 16.35"}, "run_times": ["search for the step's paths with the learned potential PET-MAD and D3(BJ) (125 atoms): 3,379 s on 16 vCPUs (AMD EPYC).", "first guesses at the step's saddles with the learned potential PET-MAD and D3(BJ) (125 atoms): 369 s on 16 vCPUs (Intel Xeon).", "searches for saddles and their ends with a learned potential, and not DFT, 3 runs (125 atoms): 39 to 145 s each on one shared H100.", "turning groups about their bonds, with no energies: 2 s on 4 vCPUs (AMD EPYC).", "relaxations with a learned potential, and not DFT, 2 runs (120 to 125 atoms): 33 to 34 s each on one shared H100.", "checks of the proposed structures with the learned potential PET-MAD and D3(BJ), 2 runs (125 atoms): 36 to 505 s each on 8 vCPUs (Intel Xeon).", "r²SCAN+rVV10 relaxation in our DFT code, with the learned potential PET-MAD choosing the steps, 10 runs (112 to 125 atoms): 32 to 80 s each on 16 vCPUs (AMD EPYC, Intel Xeon).", "r²SCAN+rVV10 single point in our DFT code, with a search for lower electronic states, 13 runs (112 to 125 atoms): 43 to 73 s each on 16 vCPUs (AMD EPYC).", "r²SCAN+rVV10 relaxation of a molecule in our DFT code, with the learned potential PET-MAD choosing the steps, 3 runs (5 to 13 atoms): 15 to 24 s each on 8 vCPUs (AMD EPYC).", "r²SCAN+rVV10 single point of a molecule in our DFT code, with a search for lower electronic states, 3 runs (5 to 13 atoms): 17 to 27 s each on 8 vCPUs (AMD EPYC).", "r²SCAN+rVV10 search for saddles and their ends in our DFT code, with the learned potential PET-MAD choosing the steps (125 atoms): 1,124 s on 16 vCPUs (AMD EPYC).", "search for the lowest product with the learned potential PET-MAD and D3(BJ) (125 atoms): 573 s on 16 vCPUs (AMD EPYC).", "rev-vdW-DF2 single point of a molecule in our DFT code, with a search for lower electronic states, 2 runs (5 to 13 atoms): 11 to 50 s each on 8 vCPUs (AMD EPYC, Intel Xeon).", "RPBE single point of a molecule in our DFT code, with a search for lower electronic states, 2 runs (5 to 13 atoms): 7 to 12 s each on 8 vCPUs (AMD EPYC).", "HSE06-D3(BJ) single point of a molecule in our DFT code, with a search for lower electronic states, 2 runs (5 to 13 atoms): 12 to 27 s each on 8 vCPUs (AMD EPYC).", "ωB97M-V single point of a molecule in our DFT code, with a search for lower electronic states, 2 runs (5 to 13 atoms): 30 to 71 s each on 8 vCPUs (AMD EPYC).", "rev-vdW-DF2 single point in our DFT code, with a search for lower electronic states (112 atoms): 30 s on 16 vCPUs (AMD EPYC).", "RPBE single point in our DFT code, with a search for lower electronic states (112 atoms): 18 s on 16 vCPUs (AMD EPYC).", "HSE06-D3(BJ) single point in our DFT code, with a search for lower electronic states (112 atoms): 16 s on one H200.", "ωB97M-V single point in our DFT code, with a search for lower electronic states (112 atoms): 26 s on one H200.", "rev-vdW-DF2 single points on 4 structures in our DFT code, with a search for lower electronic states (125 atoms): 170 s on 16 vCPUs (AMD EPYC).", "RPBE single points on 4 structures in our DFT code, with a search for lower electronic states (125 atoms): 182 s on 16 vCPUs (Intel Xeon).", "HSE06-D3(BJ) single points on 4 structures in our DFT code, with a search for lower electronic states (125 atoms): 49 s on one H200.", "ωB97M-V single points on 4 structures in our DFT code, with a search for lower electronic states (125 atoms): 97 s on one H200.", "r²SCAN+rVV10 force constants by finite differences in our DFT code, 5 runs (112 to 125 atoms): 316 to 1,208 s each on 16 vCPUs (AMD EPYC).", "r²SCAN+rVV10 force constants by finite differences in our DFT code, 2 runs (5 to 13 atoms): 54 to 747 s each on 8 vCPUs (AMD EPYC, Intel Xeon).", "single points of a molecule or a capped cluster in HSE06-D3(BJ), ωB97M-V, r²SCAN+rVV10, in a triple-zeta basis, in our DFT code, 7 runs (5 to 31 atoms): 3 to 53 s each on 8 vCPUs (AMD EPYC).", "CCSD(T) of a molecule or a capped cluster in a triple-zeta basis, with MP2 in a quadruple-zeta one, in our DFT code (18 atoms): 47 s on 16 vCPUs (AMD EPYC).", "CCSD(T) of a molecule or a capped cluster in a triple-zeta basis, with MP2 in a quadruple-zeta one, in our DFT code, 2 runs (5 to 13 atoms): 4 to 63 s each on 8 vCPUs (AMD EPYC).", "CCSD(T) of a molecule or a capped cluster in a triple-zeta basis, with MP2 in a quadruple-zeta one, in our DFT code, 4 runs (26 to 31 atoms): 99 to 266 s each on 32 vCPUs (AMD EPYC)."]}